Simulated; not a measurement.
{"formula": "PbNb3S6", "space_group": "P6_3/mcm", "property": "electric field gradients and quadrupole couplings", "method": {"name": "r²SCAN", "program": "dft", "known_error": "In our tests on 74 crystals, 83 quadrupole couplings of various elements lay typically 10% from the measured ones, and within 25% four times in five, though small ones can be far off."}, "notes": ["The gradients are for atoms at rest. Vzz is the tensor's principal value of largest size. A coupling is the size of eQVzz/h, for the isotope's tabulated quadrupole moment Q (Stone, IAEA, INDC(NDS)-0833, 2021). A site's number counts its element's sites in the structure's order.", "Spin–orbit coupling is left out, which can move the gradients at and beside Pb. In our tests it moved some heavy elements' by next to nothing, and Bi's in Bi₂Se₃ by over half.", "We haven't compared a gradient at Pb with measurement, so the known error doesn't cover it."], "caution": "Some of these results are doubtful; see the notes after them.", "values": {"sites": {"Pb": {"Vzz_1e21_V_per_m2": -7.05, "asymmetry": 0.0}, "Nb1": {"Vzz_1e21_V_per_m2": -4.41, "asymmetry": 0.0, "Vzz_axis": "along c", "isotope": "93Nb", "quadrupole_coupling_size_MHz": 34.1, "highest_NQR_line_MHz": 5.69}, "Nb2": {"Vzz_1e21_V_per_m2": -3.05, "asymmetry": 0.0, "Vzz_axis": "along c", "isotope": "93Nb", "quadrupole_coupling_size_MHz": 23.6, "highest_NQR_line_MHz": 3.93}, "S": {"Vzz_1e21_V_per_m2": 2.22, "asymmetry": 0.88, "isotope": "33S", "quadrupole_coupling_size_MHz": 3.73, "highest_NQR_line_MHz": 2.09}}}, "structure": {"cell": {"a": 5.842, "c": 14.881}, "sites": [["Pb", "2b", 0, 0, 0], ["Nb", "2a", 0, 0, 0.25], ["Nb", "4c", "1/3", "2/3", 0.25], ["S", "12k", 0.3359, 0, 0.1462]], "relaxed_in": "r²SCAN", "starting_structure": "a calculated one from the Materials Project"}, "ground_state": {"method": "r²SCAN", "program": "dft", "energy_above_hull_meV_per_atom": 0, "magnetic_order": "none"}, "notes_on_the_results": {"notes": ["By Löwdin's projections, Nb1's d orbitals hold 4.11 electrons, and dxy + dx²−y² − (dxz + dyz)/2 − dz² is 0.00, with z along the axis of Vzz; Nb2's d orbitals hold 4.14 electrons, and dxy + dx²−y² − (dxz + dyz)/2 − dz² is +0.08, with z along the axis of Vzz. These counts move charge from anions to cations, so they compare only between sites with like neighbours, and to about 0.03 electron. A positive imbalance makes Vzz more positive, but uneven p orbitals, which aren't counted, often outweigh it.", "At Pb and S, a coarser mesh of k-points may change the gradient by up to a quarter, or by 0.04 × 10²¹ V/m² where it is small.", "Where the asymmetry is near 1, Vzz's sign and axis say little."]}, "run_times": {"this_property": ["r²SCAN single point with electric field gradients, 2 runs (20 atoms): 13 s (605 k-points) and 15 s (324 k-points) on 16 vCPUs (AMD EPYC).", "r²SCAN single point (20 atoms, 324 k-points): 21 s on 16 vCPUs (AMD EPYC).", "Together these used 13 vCPU-minutes."]}}